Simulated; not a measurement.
{"formula": "La4Ni2In5", "space_group": "P2/m", "property": "optical response and colour of a metal", "method": {"name": "r²SCAN", "program": "dft", "known_error": "In our tests on 21 metals, its reflectance near 633 nm missed the measured one by 4 percentage points in the median, but by 19 to 28 in copper, TiN and AuAl₂, and in an earlier test by 38 in VN."}, "notes": ["The spectrum is that of independent particles, without local fields or spin–orbit coupling. The free electrons' damping isn't calculated, but taken as 0.1 eV. The transitions between bands are smeared by 0.1 eV, and their lifetimes, which would smooth peaks and dips, are left out.", "A reflectance is a flat surface's at normal incidence, and the colour is that of its mirror reflection in daylight. They and ε are means over polarisations. The film is free-standing and has that mean ε, and the sunlight is AM1.5G. The sphere is far smaller than the wavelength, and a value for a range is a mean over photon energy.", "r²SCAN misplaces the f levels of La, so the transitions from or to them are unreliable.", "The lowest plasmon is taken as the first energy at which ε₁ rises through zero with an ε₂ under 2, or under 5 if that zero is sharp. The strongest peak of energy loss can lie far higher. Over 8 eV ε₁ often grazes zero, so the plasmon can be many eV wide, and another zero could have counted. Its energy hasn't been tested against measurement."], "structure": {"cell": {"a": 7.865, "b": 3.745, "c": 9.914, "beta": 95.02}, "sites": [["La", "2m", 0.2743, 0, 0.5533], ["La", "2m", 0.3356, 0, 0.1491], ["Ni", "2n", 0.4292, 0.5, 0.3709], ["In", "1b", 0, 0.5, 0], ["In", "2n", 0.0504, 0.5, 0.3118], ["In", "2n", 0.3084, 0.5, 0.8442]], "relaxed_in": "r²SCAN", "starting_structure": "a calculated one from the Alexandria database"}, "values": {"unscreened_plasma_energy_of_free_electrons_eV": 3.38, "least_unscreened_plasma_energy_over_polarisations_eV": 2.79, "polarisation_of_plasmon_and_onset": "in the direction in which the crystal conducts best", "lowest_plasmon_eV": 11.65, "interband_onset_eV": null, "reflectance_percent": {"450 nm": 51, "550 nm": 55, "633 nm": 58, "650 nm": 59}, "permittivity_at_633_nm": {"ε1": -5.1, "ε2": 17}, "interband_ε2": {"0.5 eV": 78, "0.75 eV": 53, "1 eV": 36, "1.25 eV": 28, "1.5 eV": 24, "2 eV": 17, "3 eV": 11, "5 eV": 6.7}, "plasmonic_quality_−ε1/ε2_at_633_nm": 0.29, "colour_CIELAB": {"L*": 79, "a*": 0, "b*": 4, "C*": 4}, "sunlight_absorbed_by_an_opaque_piece_percent": 39, "daylight_through_a_10_nm_film_percent": 28, "width_of_hyperbolic_range_eV": 0.0, "absorption_of_a_small_sphere_in_water_um2_per_um3": {"400 to 700 nm": 19, "700 to 1350 nm": 5.4}, "mean_interband_ε2_from_800_to_2500_nm": 41}, "ground_state": {"method": "r²SCAN", "program": "dft", "energy_above_hull_meV_per_atom": 110, "magnetic_order": "none"}, "notes_on_the_results": {"notes": ["The free electrons' plasma energy is 3.38 eV (4.1 along b, 3.0 at 46° from c and 2.8 at 41° from a). The plasmon is given for light polarised in the direction in which the crystal conducts best. That polarisation's ε₁ first rises through zero at 3.12 eV, but with an ε₂ of 10 that is too damped to count as a plasmon. The lowest zero that is sharp, or has little loss, is the plasmon at 11.65 eV.", "For light polarised in the direction in which the crystal conducts best, the ε₂ of the transitions between bands is already over 1 at 0.3 eV, the lowest energy that is looked at, so no onset is given. A clear window, in which it stays under 1 just above the plasmon, is looked for only where the plasmon lies under 5 eV.", "At 633 nm, depending on the polarisation, the reflectance runs from 55 to 60%, a contrast of 5 points.", "The absorption of a small sphere of it in water has no strong, clear peak between 0.5 and 5 eV, but rises to 80 μm² per μm³ by 5 eV. The sphere's plasmon needs ε₁ near −3.5 and a small ε₂.", "From 3.12 eV to 3.48 eV, ε₁ is negative for one polarisation and positive for another. But to count as hyperbolic it has to be larger in size than ε₂ in both, and no such range is 0.05 eV wide. Within that stretch it comes nearest at 3.24 eV, where ε is −2.4 + 12i at 38° from a and 0.40 + 11i along b."]}, "run_times": {"this_property": ["r²SCAN single point with independent-particle optics (11 atoms, 216 k-points, 214 bands, k·p interpolation between the k-points): 2.3 min on 16 vCPUs (Intel Xeon)."]}}